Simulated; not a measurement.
{"formula": "Tl2HgAuCl6", "space_group": "C2/m", "property": "Mössbauer parameters", "of": {"nucleus": "197Au"}, "method": {"name": "r²SCAN+rVV10", "program": "dft", "known_error": "Those of linear gold(I) were 11 to 38% too small, and those of square-planar gold(III) up to 1.9 mm/s off, most of all where the measured one is near zero. These runs use the DFT code's usual PAW data, as the ground state did."}, "notes": ["The hyperfine field rests on the calculated magnetic order, leaves out its orbital and dipolar parts, which can be as large, and isn't given as a value. It has hardly been tested at this nucleus, and may be several times off.", "Spin–orbit coupling is left out, which can move the gradients at and beside Tl, Hg and Au. In our tests it moved some heavy elements' by next to nothing, and Bi's in Bi₂Se₃ by over half.", "The gradients are those of the magnetic state, whose order, uneven filling of the orbitals or slight distortion can give a site a gradient or an asymmetry that the structure's symmetry forbids.", "The line was fitted to shifts from −1.47 to +2.45 mm/s, so one outside that range may be further off.", "The remaining notes are on the crystal's structure and ground state.", "Without a U, the gap in r²SCAN+rVV10 of a compound with moments on an open d shell can be several times too narrow.", "r²SCAN+rVV10 can choose the wrong magnetic order, or give one to a crystal that really has none."], "structure": {"cell": {"a": 11.563, "b": 6.943, "c": 8.02, "beta": 118.75}, "sites": [["Tl", "4i", 0.2168, 0, 0.7042], ["Hg", "2a", 0, 0, 0], ["Au", "2d", 0, 0.5, 0.5], ["Cl", "4i", 0.229, 0, 0.1222], ["Cl", "8j", 0.053, 0.2535, 0.3325]], "relaxed_in": "r²SCAN+rVV10", "starting_structure": "a calculated one from the Alexandria database"}, "values": {"sites": {"Au": {"isomer_shift_mm_per_s": null, "quadrupole_splitting_mm_per_s": 1.04, "Vzz_1e21_V_per_m2": 9.77, "asymmetry": 0.08, "Vzz_axis": "at 88° to its shortest bond (to Cl)", "contact_hyperfine_field_T": null}}}, "ground_state": {"method": "r²SCAN+rVV10", "program": "dft", "energy_above_hull_meV_per_atom": 45, "magnetic_order": "antiferromagnetic"}, "notes_on_the_results": {"notes": ["The parameters are for atoms at rest. Velocities are for the γ ray of 77.3 keV. The splitting has the sign of eQVzz, for the ground level's tabulated quadrupole moment Q of +547 mb (Stone, IAEA, INDC(NDS)-0833, 2021).", "At Au the isomer shift comes out as −2.34 mm/s.", "At Au the calculation gives a contact hyperfine field of size 104.1 T.", "By Löwdin's projections in the DFT code, Au's d orbitals hold 9.47 electrons, and dxy + dx²−y² − (dxz + dyz)/2 − dz² is −0.37, with z along the axis of Vzz. These counts move charge from anions to cations, so they compare only between sites with like neighbours, and to about 0.03 electron. A positive imbalance makes Vzz more positive, but uneven p orbitals, which aren't counted, often outweigh it.", "The isomer shift is against a source in Pt, from the density at the nucleus by a straight line that is fitted to the measured shifts of 12 sites. It misses those by nearly a fifth of their range, so the shift isn't given as a value."]}, "run_times": {"this_property": ["r²SCAN+rVV10 single point with electric field gradients (20 atoms, 72 k-points, spin-polarised): 66 s on 16 vCPUs (Intel Xeon).", "r²SCAN+rVV10 single point (20 atoms, 72 k-points, spin-polarised): 29 s on 16 vCPUs (AMD EPYC).", "Together these used 25 vCPU-minutes."]}}